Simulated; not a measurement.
{"formula": "Ti", "space_group": "Fmmm", "property": "surface energy and work function", "of": {"face": "(1 1 1)", "termination": "Ti, with Ti at 2.34 Å beneath it as cut"}, "method": {"name": "r²SCAN on a slab", "program": "dft", "known_error": "In our r²SCAN tests on four faces of Fe and Ni, work functions were 0.25 to 1.0 eV too low, and Fe's mean surface energy matched measurement; other magnets' are untested."}, "notes": ["The slab was started in the crystal's magnetic order, and no other was tried at the face.", "The surface stress is rough: in our test on one face of a metal, it went from 0.8 to 1.9 N/m with the mesh and the thickness.", "The moments are sizes, for each element's outermost atoms, however deep those lie. Each is within a sphere whose radius is about 0.4 of its atom's shortest bond, so a change in that bond at the face changes the value by that alone.", "The cut breaks 53.0 Ti–Ti (2.75 to 3.41 Å) bonds per nm², for the two new faces together.", "The slab is bare and stoichiometric. A learned potential (PET-OMat) chose its cut and starting positions, from which r²SCAN relaxed it. A reconstruction may have been missed, and no other thickness was tried.", "The remaining notes are on the crystal's structure and ground state.", "A non-collinear magnetic order, of which none was calculated, may be lower.", "r²SCAN can give a metal moments that are too large, or that the real one lacks, and can choose the wrong order."], "caution": "The crystal's structure or ground state is in some doubt; see the notes after the results.", "structure": {"cell": {"a": 3.405, "b": 4.309, "c": 4.805}, "sites": [["Ti", "4a", 0, 0, 0]], "relaxed_in": "r²SCAN", "starting_structure": "a calculated one from the Materials Project", "slab": {"atoms": 14, "thickness_A": 16.3, "surface_cell": {"a": 2.75, "b": 5.53, "gamma": 83.4}}}, "values": {"surface_energy_J_per_m2": 1.89, "work_function_eV": 4.34, "tensile_surface_stress_averaged_over_directions_N_per_m": 0.6, "outer_atoms_move_out_from_slab_middle_A": {"Ti": -0.12}, "moment_within_spheres_of_topmost_atoms_μB": {"Ti": 0.85}, "their_moment_within_spheres_in_the_crystal_μB": {"Ti": 0.78}}, "measured": ["Measured on Ti (phase not stated): mean surface energy 1.69 J/m² (solid-vapor, at the melting point).", "Measured on Ti (P63/mmc): mean surface energy 1.7 J/m².", "Measured on Ti (phase not stated): mean surface energy 1.7 J/m² (high temperature, printed temperature unit doubtful).", "Measured on Ti (P63/mmc): work function 4.16 eV (mean of literature values).", "Measured on Ti (P63/mmc): work function 4.33 eV (clean surface in vacuum).", "Measured on Ti (P63/mmc): work function 4.14 eV (contact potential)."], "ground_state": {"method": "r²SCAN", "program": "dft", "energy_above_hull_meV_per_atom": 81, "magnetic_order": "antiferromagnetic"}, "notes_on_the_results": {"notes": ["The remaining notes are on the crystal's structure and ground state.", "The crystal's relaxation began in space group Im-3m with 1 atom in the primitive cell, and didn't keep that symmetry.", "The crystal lies 81 meV per atom above another structure of this formula, one from the Materials Project in space group P6/mmm.", "Against the structure on which the magnetic orders were first compared, the lowest one's relaxation strains the crystal by up to 7.8%."]}, "run_times": {"this_property": ["The learned potential PET-OMat, first guess at the structure, which DFT may not use (2 atoms): 12 s on 4 vCPUs (AMD EPYC).", "The learned potential PET-OMat, screening and relaxations of candidate slabs, 4 runs (at most 96 atoms): from 14 s (1 face) to 65 s (12 faces) on 16 vCPUs (Intel Xeon), summing to 2.1 min.", "r²SCAN relaxation in a fixed cell, 3 runs (spin-polarised, cell with vacuum): from 20 s (14 atoms, 88 k-points, 4 steps) to 54 s (14 atoms, 98 k-points, 10 steps) on 16 vCPUs (AMD EPYC), summing to 98 s.", "r²SCAN single point, 3 runs (spin-polarised, cell with vacuum): from 32 s (14 atoms, 192 k-points) to 51 s (14 atoms, 200 k-points) on 16 vCPUs (AMD EPYC), summing to 2.0 min.", "r²SCAN single point, 3 runs (2 atoms, spin-polarised): from 20 s to 58 s (both of those: 5,600 k-points) on 4 vCPUs (AMD EPYC), summing to 1.9 min.", "Together these used 1.7 vCPU-hours.", "These runs were for 3 cuts of its faces together."]}}